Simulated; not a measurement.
{"formula": "CuAl2", "space_group": "I4/mcm", "property": "relaxed structure and ground state", "method": {"name": "BEEF-vdW", "program": "VASP 6.6.1", "in_general": "The crystal is relaxed with density functional theory in VASP, a plane-wave PAW code, using BEEF-vdW, a nonlocal van der Waals functional that was trained on molecules, solids and surfaces, with spin. DFT starts from a learned potential's guess (PET-MAD or PET-OMat) where that lies near the starting structure, and from the starting structure too where the guess goes far. A few collinear magnetic orders are tried wherever a moment survives, and the relaxation keeps the starting symmetry unless such an order lowers it. All this is at 0 K, for perfectly ordered crystals, without zero-point energy, spin–orbit coupling or a Hubbard U. VASP gives the energies, forces and stresses, and our own optimiser moves the atoms and the cell, with the stress corrected for the finite cutoff."}, "structure": {"cell": {"a": 6.092, "c": 4.843}, "sites": [["Cu", "4a", 0, 0, 0.25], ["Al", "8h", 0.1569, 0.6569, 0]], "relaxed_in": "BEEF-vdW", "starting_structure": "a measured one from the Crystallography Open Database", "before_relaxation": {"space_group": "I4/mcm", "cell": {"a": 6.067, "c": 4.877}, "sites": [["Cu", "4a", 0, 0, 0.25], ["Al", "8h", 0.1581, 0.6581, 0]]}}, "values": {"volume_Å3_per_atom": 14.98, "density_g_per_cm3": 4.34, "formation_energy_eV_per_atom": -0.131, "band_gap_eV": 0.0, "magnetic_order": "none"}, "measured": ["Measured at an unlisted temperature: a = 6.067 Å and c = 4.877 Å (Meetsma et al., Journal of Solid State Chemistry, 1989; COD 9012196). The relaxed volume is 0.1% larger. In the measured cell, the relaxed fractional coordinates put every atom within 0.01 Å of its measured place."], "notes_on_the_results": {"notes": ["Relaxed CuAl₂: space group I4/mcm, 6 atoms in the primitive cell, 14.98 Å³ per atom, 4.34 g/cm³", "Neighbours: Cu has 2 Cu at 2.42 Å and 8 Al at 2.60 Å. Al has 4 Cu at 2.60 Å and 7 Al (1 at 2.70, 2 at 2.90 and 4 at 3.09 Å).", "Formation energy: −0.131 eV per atom, from fcc Cu (space group Fm-3m) and fcc Al (space group Fm-3m).", "Magnetism: no moments. No lower state came from starting with parallel spins.", "Band gap (BEEF-vdW): none, so it is a metal. The density of states at the Fermi level, averaged over about 0.1 eV, is 0.33 per eV per atom."]}, "run_times": {"this_calculation": ["VASP, BEEF-vdW single point, 4 runs (6 atoms): from 16 s (45 k-points, spin-polarised, light settings) to 78 s (256 k-points, spin-polarised, light settings) on 16 vCPUs (AMD EPYC), summing to 2.6 min.", "The learned potential PET-OMat, finite-difference Hessian to precondition DFT's relaxation, 2 runs (6 atoms): 13 to 17 s each on 4 vCPUs (AMD EPYC).", "VASP, BEEF-vdW relaxation, 2 runs (6 atoms): 64 s (6×6×6 k-mesh, 5 steps) and 2.1 min (8×8×8 k-mesh, 6 steps) on 16 vCPUs.", "VASP, BEEF-vdW single point with band energies (6 atoms, 8×8×8 k-mesh, bands at 146 k-points): 47 s on 16 vCPUs (Intel Xeon).", "Together these used 1.8 vCPU-hours."]}}